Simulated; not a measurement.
{"formula": "WO3", "space_group": "P2_1/c", "property": "a dopant's or impurity's charge states, levels and formation energy", "of": {"defect": "Mg on W's site"}, "series": ["Guests on W's site in WO3 (P2_1/c)", "Mg on W's site in different crystals"], "results": {"r²SCAN": {"method": {"name": "r²SCAN supercell at one k-point, searched from several starting structures in PBEsol, corrected for its size, and set against HSE06's band edges, with the energies of the states that are stable or nearly so from a larger supercell of 160 atoms", "program": "VASP 6.6.1 for the supercells and the alignment of the band edges, and our DFT code for the host's permittivities, gap in HSE06 and competing phases, with our own scripts for the search, the relaxations and the size correction", "known_error": "As it's run here, against 16 measured levels of s and p elements on a site (12 in Si or Ge), this method was 0.09 eV off on average, or 7% of the gap (34% at worst), where guessing mid-gap is 31% off. That passed our mark. It gave no value for 2 more. The tests of the method as it's run here weren't blind: the calculation, and our rules for which values count, were refined after results on those cases had been seen, though nothing was fitted to them. Formation energies were checked only for 8 interstitial 3d metals in Si, and were 0.43 eV (16%) from measured ones on average, and mostly too low.", "formation_energies": "They are VASP's, all raised by 0.42 eV, which is our DFT code's difference from it on single points at a charge of −1, each with its own elements. That is because VASP's PAW files here are lighter. At a charge of +2 the shifted energy still lies about 0.17 eV above our DFT code's. The codes' difference can change with the guest's valence and bonds, so at another charge most of that shift may not apply."}, "values": {"host_band_gap_in_HSE06_eV": 3.1, "stable_charges": null, "transition_levels": [{"charges": "+2/+1", "above_valence_band_eV": 0.21, "below_conduction_band_eV": 2.89}, {"charges": "+1/-1", "above_valence_band_eV": 1.37, "below_conduction_band_eV": 1.73}, {"charges": "-1/-2", "above_valence_band_eV": null, "below_conduction_band_eV": null}, {"charges": "-2/-4", "above_valence_band_eV": null, "below_conduction_band_eV": null}], "formation_energy_with_fermi_level_at_valence_band_top_eV": {"+2": 3.98, "+1": 4.2, "0": 5.65, "-1": 6.94, "-2": null, "-3": 10.51, "-4": 11.97}, "formation_energy_with_fermi_level_in_mid_gap_eV": 5.39, "growth_for_these_energies": {"favours_the_defect": "most", "chemical_potentials_from_elements_at_0_K_eV": {"Mg": -5.58, "W": -5.96}, "in_equilibrium_with": ["O₂ gas at 1000 K and 1 bar", "solid MgWO₄ from the Materials Project"]}, "unpaired_electrons": {"+2": 0, "+1": 1, "-1": 1, "-2": 0, "-4": 0}, "capture_of_a_carrier": {"charge_before": -3, "captures": "electron", "zero_phonon_line_eV": 1.65, "relaxation_energy_eV": 1.12, "mean_phonon_energy_meV": 52, "huang_rhys_factor": 21.5, "classical_barrier_to_nonradiative_capture_eV": 0.06, "emission_peak_if_radiative_eV": null, "emission_width_at_300_K_eV": null}}, "bader_charges": {"method": "Bader's partition of r²SCAN's density in our DFT code, on VASP's structures and spins, in units of e. They are usually much smaller than formal charges.", "by_the_cell's_charge": {"+2": {"guest": 1.77, "atom_that_it_replaces": 3.18, "nearest_neighbours": [{"element": "O", "count": 5, "mean_charge": -0.79, "in_the_perfect_crystal": -1.05}]}, "+1": {"guest": 1.77, "atom_that_it_replaces": 3.18, "nearest_neighbours": [{"element": "O", "count": 5, "mean_charge": -0.83, "in_the_perfect_crystal": -1.05}]}, "−1": {"guest": 1.78, "atom_that_it_replaces": 3.18, "nearest_neighbours": [{"element": "O", "count": 6, "mean_charge": -0.84, "in_the_perfect_crystal": -1.06}]}, "−4": {"guest": 1.77, "atom_that_it_replaces": 3.18, "nearest_neighbours": [{"element": "O", "count": 6, "mean_charge": -1.07, "in_the_perfect_crystal": -1.06}]}}}, "second_code": {"method": "Our DFT code repeated the stable states in r²SCAN as single points on VASP's structures and spins, with its own PAW files and its own energies of the elements. It then searched each for a lower electronic state, with the spin free and the atoms held. The structures, the band edges, any change in a larger supercell and any hydrogen-like estimate are taken from the first calculation, so those aren't checked.", "levels_above_valence_band": {"(+2/+1)": {"VASP_eV": 0.21, "dft_eV": 0.27, "difference_as_percent_of_the_gap": 1.7}, "(+1/−1)": {"VASP_eV": 1.37, "dft_eV": 1.43, "difference_as_percent_of_the_gap": 1.9}}, "formation_energy_from_the_elements_in_mid_gap": {"VASP_eV": 5.35, "dft_eV": 5.77, "difference_as_percent": 7.8}, "search_by_charge": {"+2": "It found a state 0.18 eV below its first run, with opposed moments and no net spin.", "+1": "It found no state more than 0.05 eV lower.", "−1": "It found no state more than 0.05 eV lower.", "−4": "It found no state more than 0.05 eV lower."}}}, "HSE06": {"method": {"name": "HSE06 supercell at one k-point, with the atoms relaxed from where r²SCAN left them after a search in PBEsol, and corrected for its size, with r²SCAN's changes of energy in a larger supercell of 160 atoms", "program": "Our DFT code, after the semilocal runs in VASP 6.6.1, with our own scripts for the search, the relaxations and the size correction", "known_error": "As it's run here, against 18 measured levels of s and p elements on a site (13 in Si or Ge), this method was 0.08 eV off on average, or 9% of the gap (36% at worst), and mostly too high, where guessing mid-gap is 32% off. That passed our mark. The tests of the method as it's run here weren't blind: the calculation, and our rules for which values count, were refined after results on those cases had been seen, though nothing was fitted to them."}, "values": {"host_band_gap_eV": 3.17, "stable_charges": null, "transition_levels": [{"charges": "+1/-1", "above_valence_band_eV": 1.46, "below_conduction_band_eV": 1.7}, {"charges": "-1/-4", "above_valence_band_eV": null, "below_conduction_band_eV": null}]}}, "DD-RSH-CAM": {"method": {"name": "DD-RSH-CAM supercell at one k-point, with the atoms relaxed from where r²SCAN left them after a search in PBEsol, and corrected for its size, with r²SCAN's changes of energy in a larger supercell of 160 atoms", "program": "Our DFT code, after the semilocal runs in VASP 6.6.1, with our own scripts for the search, the relaxations and the size correction", "known_error": "As it's run here, against 16 measured levels of s and p elements on a site (13 in Si or Ge), this method was 0.10 eV off on average, or 10% of the gap (42% at worst), and mostly too high, where guessing mid-gap is 31% off. That passed our mark. It gave no value for 2 more. The tests of the method as it's run here weren't blind: the calculation, and our rules for which values count, were refined after results on those cases had been seen, though nothing was fitted to them."}, "values": {"host_band_gap_eV": 3.86, "stable_charges": null, "transition_levels": [{"charges": "+2/+1", "rests_on": "a bond between the host's own O atoms, which the guest hardly binds or doesn't bind, in the structure that was found", "below_conduction_band_eV": 3.49}, {"charges": "+1/0", "below_conduction_band_eV": 1.98}, {"charges": "0/-1", "above_valence_band_eV": 2.09, "below_conduction_band_eV": 1.77}, {"charges": "-1/-4", "above_valence_band_eV": null, "below_conduction_band_eV": null}]}}}, "formation_energy_from_the_elements_in_mid_gap": {"about": "The guest comes from its element at 0 K, and any atom that it replaces returns to its own, so no compound limits their chemical potentials. The Fermi level is in the middle of HSE06's gap, and each method has its own lowest charge there. The elements have r²SCAN's structures and magnetic orders in each method, but for weak moments and moves worth under 0.05 eV, and any change that r²SCAN found in a larger supercell is added in each. Unless it's noted otherwise, the r²SCAN and rev-vdW-DF2 values are VASP's, shifted by our DFT code's difference from it on single points in r²SCAN. The HSE06 value comes from the same code and supercells as its levels, with no dispersion forces. The rev-vdW-DF2 value comes from single points in VASP on r²SCAN's structures and spins, at each charge within 0.5 eV of the lowest in r²SCAN. HSE06's and rev-vdW-DF2's formation energies haven't been checked against measurements. The shift of VASP's values is 0.42 eV upwards.", "r²SCAN": {"program": "VASP, shifted towards our DFT code", "charge": -1, "energy_eV": 5.77}, "HSE06": {"no_value": "It isn't settled in this method."}, "rev-vdW-DF2": {"program": "VASP, shifted towards our DFT code", "charge": -1, "energy_eV": 5.54}, "agreement": {"on_the_sign": "they agree", "spread_eV": 0.23, "spread_as_percent_of_the_mean_size": 4}}, "explaining_quantities": {"about": "These are for the first supercell, and the charges that came out stable, except those whose energy is only an estimate. Each functional relaxes from the last one's structure, and stops once it's predicted to gain under 8 meV more (16 in r²SCAN, after its first step), so distances may be a few hundredths of an Å off its own minimum, or still the last one's. One k-point can split bonds that should be equal, by as much as 6% for a soft centre in a narrow gap, and so a splitting of that size doesn't show a real distortion. A guest's move off its site may be false too. Orbitals are Kohn–Sham ones at the supercell's one k-point, which misses the band edges, and count from that functional's own valence-band top with no correction for the cell's charge, so they aren't transition levels. The nearest atoms needn't all be bonded.", "host_band_edges_on_r²SCAN's_structure_with_the_mean_potentials_aligned": {"r²SCAN": {"valence_band_top_eV": 0.0, "conduction_band_bottom_eV": 2.1}, "HSE06": {"valence_band_top_eV": -0.67, "conduction_band_bottom_eV": 2.43}}, "host_static_permittivity_in_r²SCAN_principal_values": [10.3, 37.6, 60.6], "r²SCAN": {"moments_and_shares": "within VASP's atomic spheres", "nearest_atoms_of_the_replaced_atom_Å": {"O": [1.76, 1.81, 1.82, 1.99, 2.02, 2.18]}, "by_charge": {"+2": {"is_settled": false, "nearest_atoms_Å": {"O": [1.86, 1.89, 2.06, 2.15, 2.54]}, "guest_off_its_site_Å": 0.7, "largest_move_of_a_host_atom_Å": 3.01, "the_cell's_moment_μB": 0, "highest_filled_orbital": {"eV": 0.11, "percent_on_the_guest": 0}, "lowest_empty_orbital": {"eV": 0.14, "percent_on_the_guest": 0}}, "+1": {"is_settled": false, "nearest_atoms_Å": {"O": [1.87, 1.91, 1.91, 2.03, 2.12, 2.53]}, "guest_off_its_site_Å": 0.61, "largest_move_of_a_host_atom_Å": 3.09, "the_cell's_moment_μB": 1, "moment_on_the_guest_μB": 0.0, "highest_filled_orbital": {"eV": 0.02, "percent_on_the_guest": 0}, "lowest_empty_orbital": {"eV": 1.45, "percent_on_the_guest": 0}}, "-1": {"is_settled": false, "nearest_atoms_Å": {"O": [1.92, 1.97, 1.97, 1.99, 2.05, 2.28]}, "guest_off_its_site_Å": 0.44, "largest_move_of_a_host_atom_Å": 1.81, "the_cell's_moment_μB": 1, "moment_on_the_guest_μB": 0.0, "highest_filled_orbital": {"eV": 0.49, "percent_on_the_guest": 1}, "lowest_empty_orbital": {"eV": 2.27, "percent_on_the_guest": 0}}, "-4": {"is_settled": false, "nearest_atoms_Å": {"O": [1.98, 1.99, 2.02, 2.02, 2.03, 2.23]}, "guest_off_its_site_Å": 0.09, "largest_move_of_a_host_atom_Å": 0.21, "the_cell's_moment_μB": 0, "highest_filled_orbital": {"eV": 0.12, "percent_on_the_guest": 0}, "lowest_empty_orbital": {"eV": 2.16, "percent_on_the_guest": 0}}}}, "HSE06": {"moments_and_shares": "Hirshfeld's and Voronoi's, in our DFT code", "nearest_atoms_of_the_replaced_atom_Å": {"O": [1.74, 1.81, 1.98, 2.01]}, "by_charge": {"+1": {"is_settled": false, "nearest_atoms_Å": {"O": [1.87, 1.89, 1.9, 2.04, 2.13]}, "guest_off_its_site_Å": 0.64, "largest_move_of_a_host_atom_Å": 3.1, "the_cell's_moment_μB": 1, "moment_on_the_guest_μB": 0.01, "highest_filled_orbital": {"eV": 0.05, "percent_on_the_guest": 0}, "lowest_empty_orbital": {"eV": 2.92, "percent_on_the_guest": 1}}, "-1": {"is_settled": false, "nearest_atoms_Å": {"O": [1.9, 1.95, 1.98, 2.01, 2.03, 2.3]}, "guest_off_its_site_Å": 0.47, "largest_move_of_a_host_atom_Å": 1.84, "the_cell's_moment_μB": 1, "moment_on_the_guest_μB": 0.01, "highest_filled_orbital": {"eV": 0.54, "percent_on_the_guest": 2}, "lowest_empty_orbital": {"eV": 3.38, "percent_on_the_guest": 0}}, "-4": {"is_settled": false, "nearest_atoms_Å": {"O": [1.98, 1.99, 2.01, 2.02, 2.02, 2.24]}, "guest_off_its_site_Å": 0.08, "largest_move_of_a_host_atom_Å": 0.24, "the_cell's_moment_μB": 0, "highest_filled_orbital": {"eV": 0.08, "percent_on_the_guest": 0}, "lowest_empty_orbital": {"eV": 3.19, "percent_on_the_guest": 0}}}}, "DD-RSH-CAM": {"moments_and_shares": "Hirshfeld's and Voronoi's, in our DFT code", "nearest_atoms_of_the_replaced_atom_Å": {"O": [1.73, 1.79, 1.97, 1.99]}, "by_charge": {"+1": {"is_settled": false, "nearest_atoms_Å": {"O": [1.87, 1.87, 2.04, 2.12]}, "guest_off_its_site_Å": 0.65, "largest_move_of_a_host_atom_Å": 3.13, "the_cell's_moment_μB": 1, "moment_on_the_guest_μB": 0.01, "highest_filled_orbital": {"eV": 0.02, "percent_on_the_guest": 0}, "lowest_empty_orbital": {"eV": 4.21, "percent_on_the_guest": 0}}, "0": {"is_settled": false, "nearest_atoms_Å": {"O": [1.83, 1.86, 1.97, 2.02, 2.29]}, "guest_off_its_site_Å": 0.72, "largest_move_of_a_host_atom_Å": 1.43, "the_cell's_moment_μB": 2, "moment_on_the_guest_μB": 0.01, "highest_filled_orbital": {"eV": -0.11, "percent_on_the_guest": 0}, "lowest_empty_orbital": {"eV": 3.8, "percent_on_the_guest": 2}}, "-1": {"is_settled": false, "nearest_atoms_Å": {"O": [1.89, 1.92, 1.97, 2.0, 2.02, 2.3]}, "guest_off_its_site_Å": 0.47, "largest_move_of_a_host_atom_Å": 1.82, "the_cell's_moment_μB": 1, "moment_on_the_guest_μB": 0.0, "highest_filled_orbital": {"eV": 0.38, "percent_on_the_guest": 2}, "lowest_empty_orbital": {"eV": 4.1, "percent_on_the_guest": 0}}, "-4": {"is_settled": false, "nearest_atoms_Å": {"O": [1.97, 1.98, 2.0, 2.0, 2.01, 2.24]}, "guest_off_its_site_Å": 0.09, "largest_move_of_a_host_atom_Å": 0.26, "the_cell's_moment_μB": 0, "highest_filled_orbital": {"eV": 0.05, "percent_on_the_guest": 0}, "lowest_empty_orbital": {"eV": 3.93, "percent_on_the_guest": 0}}}}}, "structure": {"host": {"relaxed_in": "r²SCAN", "relaxed_by": "our DFT code", "cell": {"a": 5.285, "b": 5.195, "c": 7.74, "beta": 91.36}, "sites": [["W", "4e", 0.2458, 0.2352, 0.2141], ["O", "4e", 0.0393, 0.5369, 0.2825], ["O", "4e", 0.2482, 0.1853, 0.494], ["O", "4e", 0.469, 0.5314, 0.7175]], "starting_structure": "a calculated one from the Materials Project"}, "defect_in_r²SCAN": {"supercell_vectors_Å": [[0.0, -10.39, 0.0], [10.571, 0.0, 0.012], [5.093, -5.195, 7.743]], "the_16_nearest_atoms_from_the_guest_by_charge_Å": {"+2, not settled": [["O", 1.59, 0.95, -0.12], ["O", -0.04, -0.83, 1.69], ["O", -1.18, 1.47, 0.14], ["O", -1.54, -1.2, -0.65], ["O", -0.35, -0.15, -2.11], ["O", -1.52, -0.74, -1.9], ["W", -0.11, -0.43, 3.38], ["W", 2.43, 2.49, -0.1], ["W", -2.65, 2.4, -0.04], ["O", 0.95, 1.24, 3.23], ["O", -1.62, 0.95, 3.26], ["O", 3.6, -1.21, -0.49], ["O", -2.38, 2.09, -2.21], ["O", 2.5, -2.49, 1.64], ["O", -1.25, -3.69, -0.2], ["O", 1.06, 3.72, -0.6]], "+1, not settled": [["O", 1.61, 0.96, -0.11], ["O", -1.13, 1.53, 0.18], ["O", 0.01, -0.78, 1.74], ["O", -1.6, -1.12, -0.56], ["O", -0.36, -0.19, -2.08], ["O", -1.57, -0.7, -1.85], ["W", -0.08, -0.42, 3.45], ["W", 2.42, 2.51, -0.06], ["W", -2.61, 2.42, 0.0], ["O", 0.93, 1.31, 3.32], ["O", 3.61, -1.17, -0.43], ["O", -1.65, 0.95, 3.33], ["O", -2.38, 2.12, -2.15], ["O", -1.22, -3.67, -0.14], ["O", 1.05, 3.72, -0.52], ["O", -3.79, 0.95, -0.18]], "-1, not settled": [["O", 1.53, 1.14, 0.18], ["O", -0.15, -0.52, 1.9], ["O", -1.57, -1.11, -0.47], ["O", 1.2, -1.53, -0.42], ["O", -1.22, 1.63, 0.26], ["O", -1.62, -0.33, -1.58], ["W", -0.19, 0.12, 3.51], ["W", 2.49, -2.59, 0.14], ["W", 2.6, 2.51, 0.14], ["W", -2.69, 2.59, 0.17], ["O", -1.16, -3.63, 0.07], ["O", 0.99, 1.49, 3.39], ["O", 1.03, 3.68, -0.4], ["O", 2.5, -2.29, 1.89], ["W", -2.76, -2.74, 0.13], ["O", 3.77, -1.09, -0.33]], "-4, not settled": [["O", 1.17, -1.6, -0.09], ["O", -1.65, -1.11, -0.08], ["O", 0.04, 0.38, -1.98], ["O", 1.61, 1.14, 0.47], ["O", -1.13, 1.62, 0.44], ["O", -0.04, -0.34, 2.21], ["W", -2.52, -2.56, 0.48], ["W", 2.53, -2.59, 0.48], ["W", -2.63, 2.54, 0.48], ["W", 2.68, 2.53, 0.49], ["W", 0.07, 0.19, -3.77], ["O", -2.59, 2.27, -1.71], ["O", -1.05, -3.68, 0.49], ["O", 1.13, 3.7, -0.06], ["O", 3.74, -1.03, -0.02], ["W", -0.11, 0.11, 3.88]]}}}, "notes": {"on all the methods": ["Charges from +2 to −4 were calculated, in a supercell of 64 atoms whose images lie 10.4 Å apart. There, at one mean-value k-point, away from Γ, VASP relaxed 164 defect structures with PBEsol, and then, with r²SCAN, the best at each charge that the defect held. A relaxation stops, often at its first step in the second functional, once it is predicted to gain under 4 meV more in the first or 8 meV in the second (16 after its first step), and that gain is counted. One that runs out of steps may have up to 50 meV left. The size correction (after Kumagai and Oba) uses a static permittivity of 10 to 61 by axis. Of the structures in PBEsol, 72 began from random distortions, at charges of +2, +1, 0, −1, −3 and −4, and 43 of these came to no usable end. Where PBEsol left other forms near the best there, the lowest few were relaxed in r²SCAN too. Last, six in PBEsol began from the best structure of a nearby charge. That stage found no clearly lower state that is counted. Since the first supercell's size can decide between close structures, one more of them, at a charge of −1, was relaxed in r²SCAN in a larger one too. No clearly lower state came of that.", "Only the nearest neighbours are listed, so longer bonds may be left out.", "Every value leaves out spin–orbit coupling, which in r²SCAN narrows the host's gap by 0.05 eV (2%).", "The host was relaxed with its symmetry kept. On a coarser k-mesh that both codes took, VASP's gap with the supercell's PAW files differs from our DFT code's in HSE06 by −0.182 eV (−5.9%), and in DD-RSH-CAM by −0.275 eV (−7.0%). The conduction-band bottom is set by our DFT code's gap, so depths below it from VASP's cells would change by as much against VASP's own.", "DD-RSH-CAM's share of exact exchange comes from the electronic permittivity in r²SCAN, and wasn't made self-consistent. Fitted to the screening in the random-phase approximation on r²SCAN's bands, its inverse range is 1.33 Å⁻¹.", "The search can still miss a lower structure. In 91 settled defects of a random sample, twelve further random starting structures at each charge that they held lowered the least energy at some Fermi level by over 0.1 eV in 11, in r²SCAN's first supercell. The median of those falls was 0.4 eV (17% of the gap), and the largest 1.9 eV. Counting unstable charges too, 27 of 424 states fell by over 0.1 eV. This record's values include no such further random structures.", "To scale any error here, 0.1 eV is 3.2% of this crystal's gap in HSE06. The tests and other runs of ours that the methods' notes cite mostly used earlier builds of the programs."], "on r²SCAN": ["At a charge of +2, r²SCAN in our DFT code has a state with opposed moments and no net spin that lies 0.18 eV lower on the same structure. It has a carrier in a wide orbital, which that functional's narrow gap favours, so it may be false.", "Aligned by the mean electrostatic potential, HSE06's valence-band top lies 0.67 eV below r²SCAN's, and its conduction-band bottom 0.33 eV above r²SCAN's, whose gap is 2.10 eV with the supercell's settings. Unless it is said below, a deep level stays put while those edges move, so its depth changes by that edge's shift.", "With r²SCAN, VASP also relaxed the states that are stable or nearly so in a larger supercell, of 160 atoms whose images lie 13.9 Å apart, and corrected them likewise. That changed their energies by +0.32 eV at +2, +0.15 eV at +1, −0.04 eV at 0, −0.13 eV at −1, +0.10 eV at −2, −0.14 eV at −3 and −0.06 eV at −4. The results include those changes, while the structures and the relaxation that follows a capture are the first cell's. Any other charge takes the change of the nearest one that was repeated. Counting from the valence-band top, the first cell alone gave (+2/+1) at 0.38 eV; (+1/−1) at 1.51 eV; (−1/−4) at 1.65 eV. Not all of that is settled. A still larger cell might move (+2/+1), (+1/−1) and the formation energy by up to as much again, either way.", "The level (+1/−1) takes more than one electron at once, but there the charge 0 lies 0.08 eV higher, so near that a negative U isn't shown.", "At a charge of −4, it has 6 O at 1.98 to 2.23 Å, where W had 6 O at 1.75 to 2.18 Å. At a charge of −1, with one unpaired electron and 89% of the atoms' spin on two O, it has 6 O at 1.92 to 2.28 Å, where W had 5 O at 1.75 to 2.00 Å, and lies 0.4 Å off the site, and one O atom has moved 1.8 Å off its site, and two O have formed a bond of 1.35 Å. At a charge of +1, with one unpaired electron and 94% of the atoms' spin on three O, it has 5 O at 1.87 to 2.12 Å, where W had 5 O at 1.75 to 2.00 Å (of which 1 O is now 2.53 Å away), and lies 0.6 Å off the site, and one O atom has moved 3.1 Å off its site, and two O have formed a bond of 1.34 Å. At a charge of +2, it has 5 O at 1.86 to 2.15 Å, where W had 5 O at 1.75 to 2.00 Å (of which 1 O is now 2.54 Å away), and lies 0.7 Å off the site, and one O atom has moved 3.0 Å off its site, and two O have formed a bond of 1.32 Å.", "At a charge of −3 the defect can capture an electron from the conduction-band bottom, which frees 1.65 eV. The atoms then move, by 3.5 amu^½ Å in mass-weighted distance, and give 1.12 eV to phonons, so the emission peaks at 0.53 eV. Of that relaxation, 0.23 eV is the correction for the cell's size, mostly for the ions' polarisation beyond it. The motion and its forces are only those within the cell. By the forces that set off that motion, the phonons' mean energy is 52 meV, and so the Huang–Rhys factor is 21. That makes the band 0.57 eV wide at half its height in the cold, and 0.65 eV at 300 K. The two states' parabolas cross 0.06 eV up, which is the classical barrier to capture without light. Any error in HSE06's gap passes into these energies. This capture is at the level (−3/−4), 1.45 eV above the valence-band top and 1.65 eV below the conduction-band bottom. That isn't among the levels above, since the state at a charge of −3 misses being stable by 0.22 eV where it comes nearest. In that state, with one unpaired electron and 71% of the atoms' spin on one O, it has 6 O at 1.99 to 2.08 Å, where W had 6 O at 1.75 to 2.18 Å. Stiff modes rule the phonons' mean energy, so the Huang–Rhys factor is a lower bound. By these energies so much of what the capture frees goes to phonons that it would hardly give light, so its peak and width are only for information. In our tests of an earlier version of this method in GaN, emission peaks were 0.15 to 0.9 eV too low, or 4 to 26% of its gap.", "That near the valence-band top, and at so high a charge, (+2/+1) may not lie in the gap at all, given the error of the correction for the cell's size.", "The closed shell at a charge of −2 came out unstable beside a stable open one, from whose structure it may not have been started. So a lower form or spin of it may have been missed, and its energy and levels aren't settled.", "These numbers aren't settled, and are only for information. The charges that came out stable are +2, +1, −1 and −4. With the Fermi level at the valence-band top, the formation energy came out at 9.82 eV at a charge of −2. Counted from the valence-band top, the runs put the level (−1/−4) at 1.68 eV.", "O₂ is taken as no richer than at 1000 K and 1 bar, and all else is at 0 K. With the Fermi level less than 0.11 eV below the conduction-band bottom its energy is below zero, so it would form until it had pushed the Fermi level back.", "The level (+2/+1) lies inside r²SCAN's own valence band, and would leave the gap if it moved with that edge to HSE06's. By this method, the last hole at a charge of +2 is bound hardly more deeply, if at all, than one that traps itself in the perfect crystal, which gains 0.39 eV with its self-interaction avoided. So it may belong or pass to the host, and that charge may not be stable. Its structure at a charge of −2 isn't described here, and may differ by bonds that are broken or made. In such a compound of W, HSE06's gap may be too wide as well as too narrow, and the levels' depths err with it. The edges' error also passes into the formation energies of charged states, and of those with a shallow or localised carrier.", "The chemical potentials rest on energies at 0 K in r²SCAN, by our DFT code, of the elements, the host and any competing phases, each relaxed within its symmetry and searched for lower magnetic states in small cells. Those phases were picked from lists of known and predicted crystals by earlier calculations and learned potentials' estimates, so one may have been missed. Unmeasured cells that seem to be only the host with a little of the guest weren't counted.", "Between the charges +2 and +1 this Mg's Bader charge changes by only 0.01 e, so the carriers that make that difference probably lie mostly on the host's atoms.", "Between the charges +1 and −1 this Mg's Bader charge changes by only 0.01 e, so the carriers that make that difference probably lie mostly on the host's atoms.", "Between the charges −1 and −4 this Mg's Bader charge changes by only 0.01 e, so the carriers that make that difference probably lie mostly on the host's atoms.", "This Mg has no valence electron left to give once the defect's charge is −4, so at +2 the further holes are on the host's atoms."], "on HSE06": ["Our DFT code then relaxed the perfect cell and eight of the defect's structures in HSE06, on the same lattice. The perfect cell's atoms moved by up to 0.07 Å, which gained 0.29 eV, and the defect's structures were given the same moves beforehand. The valence-band top and the gap of 3.17 eV are HSE06's by our DFT code for the crystal's own cell, whose atoms were relaxed likewise, but on a k-mesh and with its symmetry kept. That widened the gap by 0.06 eV.", "The study in r²SCAN has these doubts. The closed shell at a charge of −2 came out unstable beside a stable open one, from whose structure it may not have been started. So a lower form or spin of it may have been missed, and its energy and levels aren't settled. The hybrid started only from its structures, so a level beside a charge of −2 isn't settled here either.", "At each structure's end our DFT code searched for a lower electronic state, with the net spin free. The atoms were held in that search, so it can miss a state that is lower only once they have moved. At a charge of +2 the state that counts is that search's, with opposed moments and no net spin, and lies 0.04 eV below the state with no net spin from which the search began, which is part of its gain on relaxing.", "With r²SCAN, VASP also relaxed the states that are stable or nearly so in a larger supercell, of 160 atoms whose images lie 13.9 Å apart, and corrected them likewise. That changed their energies by +0.32 eV at +2, +0.15 eV at +1, −0.04 eV at 0, −0.13 eV at −1, +0.10 eV at −2, −0.14 eV at −3 and −0.06 eV at −4. HSE06 wasn't run in that cell, and its energies at those charges are given the same changes. A still larger cell might move a level by up to as much again, either way. Any other charge takes the change of the nearest one that was repeated.", "As the Fermi level rises through the gap, the defect's charge seems to go from +1 to −1, then −4. (+1/−1) lies 1.46 eV above the valence-band top and 1.70 eV below the conduction-band bottom. It takes more than one electron at once, but there the charge 0 lies 0.03 eV higher, so near that a negative U isn't shown. (−1/−4) isn't settled, and came out 1.77 eV above the valence-band top and 1.39 eV below the conduction-band bottom. It takes more than one electron at once (negative U), and there the charge −2 lies 1.32 eV higher and −3 lies 0.47 eV higher.", "Counting from the valence-band top, the study from r²SCAN's energies, in HSE06's gap of 3.10 eV on r²SCAN's structure, has (+2/+1) at 0.21 eV; (+1/−1) at 1.37 eV; (−1/−4) at 1.68 eV. Not all of that study's levels are settled.", "At a charge of −4, it has 6 O at 1.98 to 2.24 Å, where W had 6 O at 1.74 to 2.18 Å. At a charge of −1, with one unpaired electron and 94% of the atoms' spin on two O, it has 6 O at 1.90 to 2.30 Å, where W had 5 O at 1.74 to 1.99 Å, and lies 0.5 Å off the site, and one O atom has moved 1.8 Å off its site, and two O have formed a bond of 1.30 Å. At a charge of +1, with one unpaired electron and 78% of the atoms' spin on two O, it has 5 O at 1.87 to 2.13 Å, where W had 5 O at 1.74 to 1.99 Å (of which 1 O is now 2.52 Å away), and lies 0.6 Å off the site, and one O atom has moved 3.1 Å off its site, and two O have formed a bond of 1.30 Å.", "The defect's own relaxation in HSE06 gained 0.44 eV at +2, 0.10 eV at +1, 0.11 eV at 0, 0.12 eV at −1, 0.06 eV at −2, 0.05 eV at −3 and 0.03 eV at −4.", "The following capture's numbers are only for information, and aren't settled, since one of its two states isn't counted as stable. At a charge of +1 the defect can capture an electron from the conduction-band bottom, which frees 1.67 eV. Its luminescence isn't settled, since with the atoms held the charge of 0 didn't stay on the defect, so these numbers are only for information. The atoms then rearrange, by 18.0 amu^½ Å in mass-weighted distance, and give 1.80 eV to phonons, which is more than that, so it gives off no light. Of that relaxation, 0.13 eV is the correction for the cell's size, mostly for the ions' polarisation beyond it. The motion and its forces are only those within the cell. An atom moves by 1.5 Å or more, even to the nearest copy of the final structure. By the forces that set off that motion, the phonons' mean energy is 19 meV, and so the Huang–Rhys factor is 96. The two states' parabolas cross 0.00 eV up, which is the classical barrier to capture without light. Any error in HSE06's gap passes into these energies. This capture is at the level (+1/0), 1.49 eV above the valence-band top and 1.67 eV below the conduction-band bottom. That isn't among the levels above, since the state at a charge of 0 misses being stable by 0.03 eV where it comes nearest. In that state, with two unpaired electrons and 93% of the atoms' spin on two O, it has 4 O at 1.85 to 2.03 Å, where W had 5 O at 1.74 to 1.99 Å (of which 2 O are now 2.29 to 2.34 Å away), and lies 0.7 Å off the site, and one O atom has moved 1.4 Å off its site, and two O have formed a bond of 1.20 Å.", "In such a compound of W, HSE06's gap may be too wide as well as too narrow, and the levels' depths err with it.", "The search can miss holes that are trapped on separate anions, and the hybrid was given a further start for them only where its notes say so, on one choice of atoms. So a state with several holes may lie lower than any here, by some tenths of an eV or more, which would move or add levels on the valence band's side."], "on DD-RSH-CAM": ["Our DFT code then relaxed the perfect cell and eight of the defect's structures in DD-RSH-CAM, on the same lattice. The perfect cell's atoms moved by up to 0.17 Å, which gained 1.23 eV, and the defect's structures were given the same moves beforehand. The valence-band top and the gap of 3.86 eV are DD-RSH-CAM's by our DFT code for the crystal's own cell, whose atoms were relaxed likewise, but on a k-mesh and with its symmetry kept. That narrowed the gap by 0.04 eV. DD-RSH-CAM's share of exact exchange falls from 100% at short range to 19% at long range, which is the inverse of the crystal's electronic permittivity, and is half way between at 0.4 Å. Where a band edge is made of d levels whose shell isn't full, DD-RSH-CAM's gap can be far too wide: by 1 to 3 eV in the monoxides from MnO to NiO (Liu et al., 2020, J. Phys.: Condens. Matter 32, 015502). In our tests it is 0.7 eV too wide in TiO₂, whose shell is empty, and in LiCoO₂, whose cobalt has no moment, it is 6.5 eV where HSE06 gives 4.2.", "The study in r²SCAN has these doubts. The closed shell at a charge of −2 came out unstable beside a stable open one, from whose structure it may not have been started. So a lower form or spin of it may have been missed, and its energy and levels aren't settled. The hybrid started only from its structures, so a level beside a charge of −2 isn't settled here either.", "At each structure's end our DFT code searched for a lower electronic state, with the net spin free. The atoms were held in that search, so it can miss a state that is lower only once they have moved. At a charge of +2 the state that counts is that search's, with opposed moments and no net spin, and lies 0.40 eV below the state with no net spin from which the search began, which is part of its gain on relaxing.", "With r²SCAN, VASP also relaxed the states that are stable or nearly so in a larger supercell, of 160 atoms whose images lie 13.9 Å apart, and corrected them likewise. That changed their energies by +0.32 eV at +2, +0.15 eV at +1, −0.04 eV at 0, −0.13 eV at −1, +0.10 eV at −2, −0.14 eV at −3 and −0.06 eV at −4. DD-RSH-CAM wasn't run in that cell, and its energies at those charges are given the same changes. A still larger cell might move a level by up to as much again, either way. Any other charge takes the change of the nearest one that was repeated.", "It takes more than one electron at once (negative U), and there the charge −2 lies 1.46 eV higher and −3 lies 0.18 eV higher.", "Counting from the valence-band top, the study from r²SCAN's energies, in HSE06's gap of 3.1 eV, has (+2/+1) at 0.21 eV; (+1/−1) at 1.37 eV; (−1/−4) at 1.68 eV. That puts (+2/+1) 2.89 eV, (+1/−1) 1.73 eV and (−1/−4) 1.43 eV below HSE06's conduction-band bottom. Not all of that study's levels are settled.", "At a charge of −4, it has 6 O at 1.97 to 2.24 Å, where W had 6 O at 1.72 to 2.17 Å. At a charge of −1, with one unpaired electron and 94% of the atoms' spin on two O, it has 6 O at 1.89 to 2.30 Å, where W had 5 O at 1.72 to 1.97 Å, and lies 0.5 Å off the site, and one O atom has moved 1.8 Å off its site, and two O have formed a bond of 1.28 Å. At a charge of 0, with two unpaired electrons and 95% of the atoms' spin on two O, it has 4 O at 1.83 to 2.02 Å, where W had 5 O at 1.72 to 1.97 Å (of which 2 O are now 2.29 to 2.32 Å away), and lies 0.7 Å off the site, and one O atom has moved 1.4 Å off its site, and two O have formed a bond of 1.18 Å. At a charge of +1, with one unpaired electron and 86% of the atoms' spin on two O, it has 5 O at 1.87 to 2.12 Å, where W had 5 O at 1.72 to 1.97 Å (of which 1 O is now 2.49 Å away), and lies 0.6 Å off the site, and one O atom has moved 3.1 Å off its site, and two O have formed a bond of 1.27 Å.", "The defect's own relaxation in DD-RSH-CAM gained 1.50 eV at +2, 0.49 eV at +1, 0.24 eV at 0, 0.29 eV at −1, 0.25 eV at −2, 0.12 eV at −3 and 0.08 eV at −4.", "At a charge of +1 the defect can capture an electron from the conduction-band bottom, which frees 1.98 eV. Its luminescence isn't settled, since with the atoms held the charge of 0 didn't stay on the defect, so these numbers are only for information. Of that relaxation, 0.13 eV is the correction for the cell's size, mostly for the ions' polarisation beyond it. The motion and its forces are only those within the cell. An atom moves by 1.5 Å or more, even to the nearest copy of the final structure. By the forces that set off that motion, the phonons' mean energy is 21 meV, and so the Huang–Rhys factor is 91. That makes the band 0.47 eV wide at half its height in the cold, and 0.75 eV at 300 K. The two states' parabolas cross 0.00 eV up, which is the classical barrier to capture without light. Any error in DD-RSH-CAM's gap passes into these energies.", "The charge 0 is stable by only 0.10 eV, which is within this method's error, so it may not be stable at all. In the study in r²SCAN, the last hole at a charge of +2 is bound hardly more deeply, if at all, than one that traps itself in the perfect crystal, which gains 0.39 eV with its self-interaction avoided. So it may belong or pass to the host, and that charge may not be stable.", "The search can miss holes that are trapped on separate anions, and the hybrid was given a further start for them only where its notes say so, on one choice of atoms. So a state with several holes may lie lower than any here, by some tenths of an eV or more, which would move or add levels on the valence band's side.", "This Mg has no valence electron left to give once the defect's charge is −4, so at +2 the further holes are on the host's atoms."]}, "run_times": ["HSE06 single point, with a search for lower states, in our DFT code, 2 runs (64 atoms): 432 to 733 s each on 8 vCPUs (AMD EPYC, Intel Xeon).", "HSE06 relaxation, with a search for lower states, in our DFT code, 11 runs (64 atoms): 259 to 1,484 s each on 8 vCPUs (AMD EPYC, Intel Xeon).", "HSE06 band edges of the host in our DFT code (16 atoms): 20 s on 16 vCPUs (AMD EPYC).", "HSE06 relaxation of the host's own cell in our DFT code (16 atoms): 77 s on 8 vCPUs (AMD EPYC).", "HSE06 band edges of the host in our DFT code (16 atoms): 58 s on 8 vCPUs (Intel Xeon).", "DD-RSH-CAM single point, with a search for lower states, in our DFT code, 2 runs (64 atoms): 435 to 438 s each on 8 vCPUs (AMD EPYC).", "DD-RSH-CAM relaxation, with a search for lower states, in our DFT code, 11 runs (64 atoms): 611 to 2,865 s each on 8 vCPUs (AMD EPYC, Intel Xeon).", "DD-RSH-CAM band edges of the host in our DFT code (16 atoms): 30 s on 16 vCPUs (AMD EPYC).", "DD-RSH-CAM relaxation of the host's own cell in our DFT code (16 atoms): 395 s on 8 vCPUs (Intel Xeon).", "DD-RSH-CAM band edges of the host in our DFT code (16 atoms): 154 s on 8 vCPUs (Intel Xeon).", "HSE06 single point of a reference in our DFT code, 2 runs (1 to 2 atoms): 19 to 24 s each on 8 vCPUs (AMD EPYC).", "r²SCAN single point, with a search for lower states, in our DFT code, 5 runs (64 atoms): 34 to 283 s each on 8 vCPUs (AMD EPYC, Intel Xeon).", "r²SCAN single point of a reference in our DFT code, 2 runs (1 to 2 atoms): 4 s each on 8 vCPUs (AMD EPYC)."]}